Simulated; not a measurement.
{"formula": "La2Cr2C3", "space_group": "C2/m", "property": "orbital make-up of the electronic states", "method": {"name": "r²SCAN, with Löwdin's projections of the states", "program": "our DFT code", "known_error": "In our tests on 61 crystals, our DFT code and VASP agreed within 0.05 eV on a centre and 1 point on a share nine times in ten, but another choice of orbitals often changes a share by 10 to 60% of itself, and typically moves a centre by 0.1 eV, or by 0.3 for an early metal's d and 0.7 for a metal's p."}, "notes": ["Our DFT code projects the states on free atoms' orbitals, made orthogonal by Löwdin's method, and our own script averages over energy, so counts and shares are approximate.", "A shell's centre is the mean energy of the middle 80% of its filled states, over all its element's atoms, and its marks are the means around their 10% and 90% points. Its count includes its share of the bonds, so a formally empty shell has one too.", "Energies are from the Fermi level, and states are counted down to −12 eV, or −17 for La 5d, Cr 3d and C 2p. A shell may have gaps between its marks, so its centre is a mean and needn't be a level. Weight in a distant band can pull a mark far out, and the centre too.", "Densities of states are of both spins, and are converged to about 5%, except beside narrow peaks and in dips. Those at the Fermi level are averaged over about 0.1 eV, so beside a steep edge they take in its tail.", "The rest of the states lies in shells that aren't named, such as most elements' outer s, or in no orbital, as between the atoms. Most metals' empty p shells aren't projected on, so their neighbours' counts and shares take in part of that weight.", "The d shell of La is wide enough to take in part of the neighbours' states, so its weight in the filled states and at the Fermi level can be too high.", "The f shell of La is empty in the free atom, so its count is mixed in from other states, and its weight in the filled states and at the Fermi level depends much on the projection.", "The remaining notes are on the crystal's structure and ground state.", "r²SCAN puts the magnetic metals Cr, Fe and Co too low in energy beside many of their compounds, so one that has been made can seem unstable, most of all where that element is among its competing phases.", "r²SCAN can give a metal moments that are too large, or that the real one lacks, and can choose the wrong order."], "values": {"filled_shells": {"La 5d": {"electrons_per_atom": 2.1, "centre_eV": null, "lower_mark_eV": null, "upper_mark_eV": -0.4}, "La 4f": {"electrons_per_atom": 0.2, "centre_eV": -2.14, "lower_mark_eV": -6.4, "upper_mark_eV": -0.3}, "Cr 3d": {"electrons_per_atom": 4.9, "centre_eV": -2.66, "lower_mark_eV": null, "upper_mark_eV": -0.5}, "C 2p": {"electrons_per_atom": 3.2, "centre_eV": -3.32, "lower_mark_eV": -4.6, "upper_mark_eV": -1.9}}, "states_at_the_fermi_level_per_eV_per_atom": 0.42, "mean_states_per_eV_per_atom_in_ranges_from_the_fermi_level": {"−1.5 to 0 eV": 0.57, "−0.3 to 0 eV": 0.42, "0 to 0.3 eV": 0.53, "0 to 1.5 eV": 0.7}, "shares_at_the_fermi_level_percent": {"Cr 3d": 51, "La 5d": 29, "C 2p": 9, "La 4f": 5, "the rest": 5}, "states_at_the_fermi_level_per_eV_per_atom_of_its_element": {"La 5d": 0.43, "La 4f": 0.07, "Cr 3d": 0.76, "C 2p": 0.091}}, "structure": {"cell": {"a": 10.499, "b": 3.538, "c": 6.653, "beta": 122.26}, "sites": [["La", "4i", 0.4259, 0, 0.6657], ["Cr", "4i", 0.1993, 0, 0.0783], ["C", "2a", 0, 0, 0], ["C", "4i", 0.2069, 0, 0.7822]], "relaxed_in": "r²SCAN", "starting_structure": "a calculated one from the Alexandria database"}, "ground_state": {"method": "r²SCAN", "program": "our DFT code", "energy_above_hull_meV_per_atom": 42, "magnetic_order": "antiferromagnetic"}, "notes_on_the_results": {"notes": ["Part of La 5d lies far down, among the s bands, which pull its lower mark down to −9.4 eV, and can pull its centre too, which comes out at −3.00 eV, so neither is given as a value.", "Part of Cr 3d lies far down, among the s bands, which pull its lower mark down to −6.4 eV, so that isn't given as a value.", "Within 1.5 eV of the Fermi level the density of states, per eV and atom and averaged over about 0.1 eV, is highest (0.85) at +0.55 eV. Within 1.5 eV of the Fermi level it is lowest (0.19) at the lower end of that range.", "The remaining notes are on the crystal's structure and ground state.", "Another structure of this formula, one built by analogy with a form of Sm₂Cr₂C₃, in space group C2/m too but with its atoms arranged differently, lies 21 meV per atom below the crystal."]}, "run_times": {"this_property": ["Our DFT code, r²SCAN single point with density of states (14 atoms, 484 k-points, 2,527-point k-mesh for the density of states, spin-polarised): 3.0 min on 16 vCPUs (AMD EPYC)."]}}